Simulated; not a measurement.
{"formula": "FeRh4Zn2Sn", "space_group": "P4/mmm", "property": "Mössbauer parameters", "of": {"nucleus": "119Sn"}, "method": {"name": "r²SCAN", "program": "dft", "known_error": "In our tests its isomer shifts missed 27 measured ones by 0.12 mm/s on average, and its splittings were typically a quarter off, and too large for tin(II)."}, "notes": ["The parameters are for atoms at rest. Velocities are for the γ ray of 23.87 keV. The splitting has the sign of eQVzz, for the excited level's tabulated quadrupole moment Q of −132 mb (Stone, IAEA, INDC(NDS)-0833, 2021).", "The hyperfine field rests on the calculated magnetic order, leaves out its orbital and dipolar parts, and isn't given as a value. At Sb in Pd₂MnSb it was 15% too large (Phys. Rev. C 13, OSTI 7362589).", "The isomer shift is against CaSnO₃ or SnO₂, from the density at the nucleus by a straight line that is fitted to the measured shifts of 27 sites. How well it ranks similar crystals hasn't been tested.", "Spin–orbit coupling is left out, which can move the gradients at and beside Sn. In our tests it moved some heavy elements' by next to nothing, and Bi's in Bi₂Se₃ by over half.", "The gradients are those of the magnetic state, whose order, uneven filling of the orbitals or slight distortion can give a site a gradient or an asymmetry that the structure's symmetry forbids.", "The remaining notes are on the crystal's structure and ground state.", "r²SCAN puts the magnetic metals Cr, Fe and Co too low in energy beside many of their compounds, so one that has been made can seem unstable, most of all where that element is among its competing phases.", "r²SCAN can give a metal moments that are too large, or that the real one lacks, and can choose the wrong order."], "values": {"sites": {"Sn": {"isomer_shift_mm_per_s": 1.27, "quadrupole_splitting_mm_per_s": -0.05, "Vzz_1e21_V_per_m2": 0.54, "asymmetry": 0, "Vzz_axis": "along c", "contact_hyperfine_field_T": null}}}, "structure": {"cell": {"a": 4.3, "c": 6.093}, "sites": [["Fe", "1a", 0, 0, 0], ["Rh", "4i", 0, 0.5, 0.2427], ["Zn", "1b", 0, 0, 0.5], ["Zn", "1c", 0.5, 0.5, 0], ["Sn", "1d", 0.5, 0.5, 0.5]], "relaxed_in": "r²SCAN", "starting_structure": "a calculated one from the Open Quantum Materials Database"}, "ground_state": {"method": "r²SCAN", "program": "dft", "energy_above_hull_meV_per_atom": 8, "magnetic_order": "ferromagnetic"}, "notes_on_the_results": {"notes": ["At Sn the calculation gives a contact hyperfine field of +2.2 T, counted as positive along the crystal's net spin moment.", "By Löwdin's projections, Sn's valence shell holds 1.34 s and 2.96 p electrons, of which the p orbital along the axis of Vzz holds 0.96 electrons, and the two across it 1.00 each on average. These counts move charge from anions to cations, so they compare only between sites with like neighbours, and to about 0.03 electron. In our tests an imbalance of under 0.2 electron followed the gradient poorly. In a few test crystals an s electron was worth about +3.6 mm/s of shift, and a p electron −0.4."]}, "run_times": {"this_property": ["r²SCAN single point with electric field gradients, 2 runs (8 atoms, spin-polarised): 33 s (1,694 k-points) and 55 s (3,528 k-points) on 16 vCPUs (AMD EPYC).", "r²SCAN single point (8 atoms, 784 k-points, spin-polarised): 80 s on 4 vCPUs (AMD EPYC).", "Together these used 29 vCPU-minutes."]}}